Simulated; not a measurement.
{"formula": "ScTiAl", "space_group": "P6_3/mmc", "property": "a calculation that gave no result", "of": {"calculation": "magnetocrystalline anisotropy", "settings": {"functional": "r2SCAN", "self-consistent": false}}, "method": {"name": "magnetocrystalline anisotropy, for the crystal as relaxed in r²SCAN", "program": "dft"}, "notes": ["The remaining notes are on the crystal's structure and ground state.", "r²SCAN can give a metal moments that are too large, or that the real one lacks, and can choose the wrong order."], "structure": {"cell": {"a": 4.731, "c": 5.862}, "sites": [["Sc", "2a", 0, 0, 0], ["Ti", "2c", "1/3", "2/3", 0.25], ["Al", "2d", "1/3", "2/3", 0.75]], "relaxed_in": "r²SCAN", "starting_structure": "a calculated one from the Alexandria database"}, "ground_state": {"method": "r²SCAN", "program": "dft", "energy_above_hull_meV_per_atom": 61, "magnetic_order": "ferromagnetic"}, "notes_on_the_results": {"notes": ["The anisotropy is not settled, since the spins' response to spin–orbit coupling could not be solved."]}, "run_times": {"this_calculation": ["r²SCAN single point with force-theorem magnetic anisotropy, stopped by an error (6 atoms, 448 k-points, spin-polarised): 9 s on 16 vCPUs (AMD EPYC)."]}}